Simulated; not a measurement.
{"formula": "KAg2Br4", "space_group": "C2/c", "property": "Bader charges", "method": {"name": "r²SCAN+rVV10, with Bader's analysis of the density", "program": "our DFT code", "known_error": "In our tests on over 100 crystals, our DFT code's and VASP's mean charges of an element differed by 0.01 e in the median, and by about 0.3 e at most, in perchlorates, where our DFT code's match a calculation with all the electrons."}, "notes": ["A Bader charge is not an oxidation state: in a salt it's usually smaller, and in an alloy it also counts how the atoms share the space.", "Our own script averages the atoms' charges, and gives any maximum of the density on a bond between two like atoms of a non-metal or metalloid to those atoms.", "Electrons between the atoms, as in an electride, count as an atom's unless the density has a maximum there.", "The remaining notes are on the crystal's structure and ground state.", "Without a U, r²SCAN+rVV10 can turn an insulating oxide or halide with moments into a metal.", "r²SCAN+rVV10 can give a metal moments that are too large, or that the real one lacks, and can choose the wrong order."], "caution": "The crystal's structure or ground state is in some doubt; see the notes after the results.", "structure": {"cell": {"a": 10.164, "b": 10.729, "c": 8.28, "beta": 114.18}, "sites": [["K", "4e", 0, 0.4779, 0.25], ["Ag", "4a", 0, 0, 0], ["Ag", "4c", 0.25, 0.25, 0], ["Br", "8f", 0.0124, 0.2548, 0.5199], ["Br", "8f", 0.2184, 0.0158, 0.8844]], "relaxed_in": "r²SCAN+rVV10", "starting_structure": "a calculated one from the Alexandria database"}, "values": {"mean_charges_e": {"K": 0.84, "Ag": 0.59, "Br": -0.51}, "mean_basin_volumes_Å3": {"K": 20.9, "Ag": 20.6, "Br": 35.2}}, "ground_state": {"method": "r²SCAN+rVV10", "program": "our DFT code", "energy_above_hull_meV_per_atom": 68, "magnetic_order": "antiferromagnetic", "kind_of_order_is_decided_in_this_method": false}, "notes_on_the_results": {"notes": ["The remaining notes are on the crystal's structure and ground state.", "The magnetic order is undecided, since the lowest states are too close to rank with confidence."]}, "run_times": {"this_property": ["Our DFT code, r²SCAN+rVV10 single point with Bader charges (28 atoms, 120 k-points, spin-polarised): 4.7 min on 16 vCPUs (Intel Xeon)."]}}